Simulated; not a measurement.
{"formula": "HfZr3O8", "space_group": "I-42m", "property": "phonon spectrum", "method": {"name": "harmonic phonons by finite displacements in r²SCAN", "program": "The DFT code for the forces and phonopy 4.13 for the interpolation, with our own scripts for the force constants and sums", "known_error": "In our tests of r²SCAN on insulators without moments, the highest optical frequency at Γ, without any longitudinal shift, was typically 1.3% from the measured one (91 crystals) and the entropy at 298 K 1.2% (62), with nine in ten within about 6 and 4%, but one soft polar mode was 30% too low."}, "notes": ["The force constants are from frozen waves at 10 distinct wavevectors, on a superlattice that is at least 14 Å across.", "The LO–TO splitting is from Born charges and ε∞ found by perturbation theory with r²SCAN.", "The optical frequencies at Γ are without the shift of the longitudinal modes.", "The sums over the modes are given whether or not the crystal survives to each temperature, and leave out anharmonicity and thermal expansion.", "An instability between the calculated wavevectors could be missed, as could a weak one to a uniform strain.", "The Debye temperature is that of a Debye spectrum with the same mean frequency, and can lie far from the usual one, which rests on the sound waves.", "The dispersion's lines are in the reciprocal axes of the conventional cell, and run from Γ up to the wave that doubles the primitive cell. At ζ = 0 the longitudinal modes have their shift for that direction.", "Wavevectors q are in the reciprocal axes of the conventional cell.", "The values leave out spin–orbit coupling.", "The remaining notes are on the crystal's structure and ground state.", "The gap in r²SCAN is typically 20 to 30% too narrow, by our tests."], "values": {"has_imaginary_modes": false, "highest_frequency_cm-1": 740, "optical_frequencies_at_gamma_cm-1": [73, 90, 90, 102, 126, 126, 142, 158, 219, 219, 249, 249, 275, 296, 299, 303, 333, 442, 442, 446, 446, 470, 470, 482, 482, 598, 603, 610, 650, 652, 652, 706, 708], "highest_longitudinal_frequency_at_gamma_cm-1": 740, "frequencies_at_zone_boundary_cm-1": {"q = (0, 0, 1)": [37, 37, 79, 79, 82, 112, 130, 130, 165, 176, 176, 182, 194, 201, 201, 217, 272, 278, 404, 404, 421, 421, 475, 475, 491, 493, 549, 549, 584, 591, 642, 651, 651, 655, 717, 720], "q = (1/2, 0, 1/2)": [72, 84, 92, 112, 148, 152, 177, 179, 194, 197, 214, 226, 229, 232, 244, 256, 327, 335, 365, 373, 382, 388, 423, 428, 505, 513, 551, 551, 571, 572, 611, 612, 701, 704, 713, 722], "q = (1/2, 1/2, 0)": [89, 93, 111, 116, 117, 146, 151, 154, 237, 239, 240, 255, 283, 287, 320, 324, 328, 335, 343, 347, 386, 394, 449, 451, 524, 525, 563, 564, 565, 566, 570, 573, 680, 684, 694, 700]}, "dispersion_cm-1": {"(ζ, 0, 0)": {"ζ = 0": [0, 0, 0, 73, 90, 102, 123, 126, 142, 158, 214, 219, 231, 249, 250, 275, 296, 299, 303, 333, 442, 442, 446, 469, 469, 482, 482, 598, 603, 610, 650, 652, 652, 706, 708, 740], "ζ = 1/2": [71, 80, 87, 91, 142, 162, 186, 187, 198, 204, 211, 219, 220, 226, 242, 256, 310, 333, 359, 361, 372, 414, 462, 464, 485, 486, 522, 566, 576, 589, 593, 617, 702, 703, 705, 731], "ζ = 1": [37, 37, 79, 79, 82, 112, 130, 130, 165, 176, 176, 182, 194, 201, 201, 217, 272, 278, 404, 404, 421, 421, 475, 475, 491, 493, 549, 549, 584, 591, 642, 651, 651, 655, 717, 720]}, "(ζ, ζ, 0)": {"ζ = 0": [0, 0, 0, 73, 90, 102, 123, 126, 142, 158, 214, 219, 231, 249, 250, 275, 296, 299, 303, 333, 442, 442, 446, 469, 469, 482, 482, 598, 603, 610, 650, 652, 652, 706, 708, 740], "ζ = 1/4": [60, 70, 112, 119, 131, 136, 164, 182, 199, 199, 225, 230, 245, 266, 270, 274, 303, 304, 315, 319, 415, 440, 452, 456, 486, 499, 505, 580, 585, 592, 598, 630, 690, 699, 701, 724], "ζ = 1/2": [89, 93, 111, 116, 117, 146, 151, 154, 237, 239, 240, 255, 283, 287, 320, 324, 328, 335, 343, 347, 386, 394, 449, 451, 524, 525, 563, 564, 565, 566, 570, 573, 680, 684, 694, 700]}, "(0, 0, ζ)": {"ζ = 0": [0, 0, 0, 74, 90, 90, 102, 126, 126, 142, 158, 219, 219, 249, 249, 275, 299, 300, 303, 442, 442, 446, 446, 470, 470, 482, 482, 598, 603, 610, 643, 650, 652, 652, 706, 708], "ζ = 1/2": [26, 26, 75, 85, 85, 107, 112, 129, 129, 152, 168, 195, 195, 232, 232, 260, 287, 290, 377, 417, 417, 430, 430, 467, 467, 528, 528, 570, 593, 600, 642, 651, 651, 654, 712, 714], "ζ = 1": [37, 37, 79, 79, 82, 112, 130, 130, 165, 176, 176, 182, 194, 201, 201, 217, 272, 278, 404, 404, 421, 421, 475, 475, 491, 493, 549, 549, 584, 591, 642, 651, 651, 655, 717, 720]}}, "density_of_states": {"bin_width_cm-1": 40, "percent_of_modes": [0, 3, 8, 8, 7, 10, 7, 6, 4, 4, 7, 4, 3, 6, 8, 4, 1, 9, 1]}, "mean_frequency_cm-1": 365, "mean_frequency_by_element_cm-1": {"Hf": 144, "Zr": 214, "O": 449}, "debye_temperature_of_the_mean_frequency_K": 700, "widest_gap_cm-1": 0, "zero_point_energy_meV_per_atom": 67.8, "vibrational_free_energy_meV_per_atom": {"50 K": 68, "100 K": 66, "200 K": 57, "298 K": 41, "600 K": -44, "1000 K": -212}, "vibrational_entropy_J_per_K_mol_atoms": {"50 K": 1.2, "100 K": 4.7, "200 K": 12.4, "298 K": 19.1, "600 K": 34.0, "1000 K": 46.1}, "isochoric_heat_capacity_J_per_K_mol_atoms": {"50 K": 2.8, "100 K": 7.6, "200 K": 14.8, "298 K": 18.9, "600 K": 23.0, "1000 K": 24.2}, "isochoric_specific_heat_at_298_K_J_per_g_K": 0.39, "mean_on_site_force_constant_N_per_m": {"Hf": 329, "Zr": 323, "O": 220}, "rms_displacement_along_one_axis_at_298_K_Å": {"Hf": 0.067, "Zr": 0.066, "O": 0.082}, "rms_displacement_along_one_axis_at_0_K_Å": {"Hf": 0.03, "Zr": 0.034, "O": 0.055}, "rms_displacement_by_axis_at_298_K_Å": {"Hf": {"c": 0.069, "perpendicular to c": 0.066}, "Zr": {"c": 0.066, "perpendicular to c": 0.065}, "O": {"c": 0.074, "perpendicular to c": 0.085}}}, "structure": {"cell": {"a": 5.084, "c": 10.444}, "sites": [["Hf", "2a", 0, 0, 0], ["Zr", "2b", 0, 0, 0.5], ["Zr", "4d", 0, 0.5, 0.25], ["O", "8i", 0.2487, 0.2487, 0.098], ["O", "8i", 0.2501, 0.2501, 0.8487]], "relaxed_in": "r²SCAN", "starting_structure": "an ordered model of a disordered alloy, made by putting other elements into a structure from the Materials Project or the Crystallography Open Database and relaxing it with the learned potential PET-OMat"}, "ground_state": {"method": "r²SCAN", "program": "dft", "energy_above_hull_meV_per_atom": 32, "magnetic_order": "none"}, "notes_on_the_results": {"notes": ["The zone's boundary is listed only where a wave doubles the cell. The softest mode there has 49% of its kinetic energy on Zr, 39% on Hf and 12% on O, and moves the atoms mostly perpendicular to c.", "The spectrum has no gap wider than 6 cm⁻¹."]}, "run_times": {"this_property": ["r²SCAN single point, 15 runs (12 atoms, 128 k-points): 15 to 30 s each on 4 vCPUs (AMD EPYC), summing to 6.2 min.", "r²SCAN single point, 101 runs: from 12 s (24 atoms, 64 k-points) to 49 s (48 atoms, 32 k-points) on 16 vCPUs (AMD EPYC), summing to 53 min.", "r²SCAN DFPT permittivity and Born charges with their ground state (12 atoms, 75 k-points, 75-point k-mesh for the density and further k-points of its own for the field's response): 12 s on 4 vCPUs (AMD EPYC).", "phonopy, phonon spectrum and thermal properties from given force constants (12 atoms): 5 s on 4 vCPUs (AMD EPYC).", "phonopy, phonon density of states from given force constants (12 atoms): 3 s on 4 vCPUs (AMD EPYC).", "phonopy, phonon dispersion from given force constants (12 atoms): 2 s on 4 vCPUs (AMD EPYC).", "Together these used 14 vCPU-hours."]}}